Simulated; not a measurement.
{"formula": "Ca2Y4Sb3N2", "space_group": "I4/mmm", "property": "Mössbauer parameters", "of": {"nucleus": "121Sb"}, "method": {"name": "r²SCAN+rVV10", "program": "dft", "known_error": "In our tests its isomer shifts missed 16 measured ones by 0.5 mm/s on average, and its quadrupole couplings missed 83 measured ones of various elements, three of them Sb's, by 10% in the median."}, "notes": ["The parameters are for atoms at rest. Velocities are for the γ ray of 37.13 keV. The coupling is eQVzz, for the ground level's tabulated quadrupole moment Q of −543 mb (Stone, IAEA, INDC(NDS)-0833, 2021). A site's number counts its element's sites in the structure's order.", "The isomer shift is against InSb, from the density at the nucleus by a straight line that is fitted to the measured shifts of 16 sites. In our tests that line put InSb itself at +0.47 mm/s, and not at zero. How well it ranks similar crystals hasn't been tested.", "Spin–orbit coupling is left out, which can move the gradients at and beside Sb. In our tests it moved some heavy elements' by next to nothing, and Bi's in Bi₂Se₃ by over half."], "caution": "Some of these results are doubtful; see the notes after them.", "structure": {"cell": {"a": 4.687, "c": 24.802}, "sites": [["Ca", "4e", 0, 0, 0.3063], ["Y", "8g", 0, 0.5, 0.0853], ["Sb", "2a", 0, 0, 0], ["Sb", "4e", 0, 0, 0.1766], ["N", "4e", 0, 0, 0.4035]], "relaxed_in": "r²SCAN+rVV10", "starting_structure": "a calculated one from the Alexandria database"}, "values": {"sites": {"Sb1": {"isomer_shift_mm_per_s": 1.97, "quadrupole_coupling_mm_per_s": -2.24, "Vzz_1e21_V_per_m2": 5.1, "asymmetry": 0, "Vzz_axis": "along c"}, "Sb2": {"isomer_shift_mm_per_s": 1.71, "quadrupole_coupling_mm_per_s": 0.08, "Vzz_1e21_V_per_m2": -0.172, "asymmetry": 0, "Vzz_axis": "along c (towards a neighbouring Ca)"}}, "mean_isomer_shift_mm_per_s": 1.8}, "ground_state": {"method": "r²SCAN+rVV10", "program": "dft", "energy_above_hull_meV_per_atom": 104, "magnetic_order": "none"}, "notes_on_the_results": {"notes": ["At Sb2, a coarser mesh of k-points changes the quadrupole coupling by 0.02 mm/s.", "By Löwdin's projections, Sb1's valence shell holds 1.48 s and 4.05 p electrons, of which the p orbital along the axis of Vzz holds 1.28 electrons, and the two across it 1.38 each on average; Sb2's valence shell holds 1.55 s and 4.14 p electrons, of which the p orbital along the axis of Vzz holds 1.38 electrons, and the two across it 1.38 each on average. These counts move charge from anions to cations, so they compare only between sites with like neighbours, and to about 0.03 electron. In our tests an imbalance of under 0.2 electron followed the gradient poorly. In a few test crystals an s electron was worth about −19 mm/s of shift, and a p electron +1."]}, "run_times": {"this_property": ["r²SCAN+rVV10 single point with electric field gradients (11 atoms, 675 k-points): 15 s on 16 vCPUs (Intel Xeon).", "r²SCAN+rVV10 single point with electric field gradients (11 atoms, 324 k-points): 31 s on 4 vCPUs (Intel Xeon).", "r²SCAN+rVV10 single point (11 atoms, 324 k-points): 1.8 min on 4 vCPUs (Intel Xeon).", "Together these used 13 vCPU-minutes."]}}